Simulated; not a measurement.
{"formula": "LaIn2Bi2", "space_group": "Cmcm", "property": "orbital make-up of the electronic states", "method": {"name": "r²SCAN+rVV10, with Löwdin's projections of the states", "program": "our DFT code", "known_error": "In our tests on 61 crystals, our DFT code and VASP agreed within 0.05 eV on a centre and 1 point on a share nine times in ten, but another choice of orbitals often changes a share by 10 to 60% of itself, and typically moves a centre by 0.1 eV, or by 0.3 for an early metal's d and 0.7 for a metal's p."}, "notes": ["Our DFT code projects the states on free atoms' orbitals, made orthogonal by Löwdin's method, and our own script averages over energy, so counts and shares are approximate.", "A shell's centre is the mean energy of the middle 80% of its filled states, over all its element's atoms, and its marks are the means around their 10% and 90% points. Its count includes its share of the bonds, so a formally empty shell has one too.", "Energies are from the Fermi level, and states are counted down to −12 eV, or −17 for La 5d, In 5s, In 5p, Bi 6s and Bi 6p. A shell may have gaps between its marks, so its centre is a mean and needn't be a level. Weight in a distant band can pull a mark far out, and the centre too.", "Densities of states are of both spins, and are converged to about 5%, except beside narrow peaks and in dips. Those at the Fermi level are averaged over about 0.1 eV, so beside a steep edge they take in its tail.", "The rest of the states lies in shells that aren't named, such as most elements' outer s, or in no orbital, as between the atoms. Most metals' empty p shells aren't projected on, so their neighbours' counts and shares take in part of that weight.", "The d shell of La is wide enough to take in part of the neighbours' states, so its weight in the filled states and at the Fermi level can be too high.", "The f shell of La is empty in the free atom, so its count is mixed in from other states, and its weight in the filled states and at the Fermi level depends much on the projection.", "These states are calculated without spin–orbit coupling, which would split Bi 6p and In 5p."], "values": {"filled_shells": {"La 5d": {"electrons_per_atom": 2.2, "centre_eV": null, "lower_mark_eV": null, "upper_mark_eV": -0.6}, "La 4f": {"electrons_per_atom": 0.2, "centre_eV": -1.26, "lower_mark_eV": -4.3, "upper_mark_eV": -0.2}, "In 5s": {"electrons_per_atom": 1.3, "centre_eV": -4.56, "lower_mark_eV": -8.1, "upper_mark_eV": -0.8}, "In 5p": {"electrons_per_atom": 1.7, "centre_eV": null, "lower_mark_eV": null, "upper_mark_eV": -0.6}, "Bi 6s": {"electrons_per_atom": 1.7, "centre_eV": -10.8, "lower_mark_eV": -11.9, "upper_mark_eV": -7.1}, "Bi 6p": {"electrons_per_atom": 3.3, "centre_eV": -2.41, "lower_mark_eV": -5.0, "upper_mark_eV": -0.7}}, "states_at_the_fermi_level_per_eV_per_atom": 0.4, "mean_states_per_eV_per_atom_in_ranges_from_the_fermi_level": {"−1.5 to 0 eV": 0.55, "−0.3 to 0 eV": 0.48, "0 to 0.3 eV": 0.35, "0 to 1.5 eV": 0.54}, "shares_at_the_fermi_level_percent": {"Bi 6p": 36, "In 5p": 25, "La 5d": 15, "In 5s": 13, "La 4f": 5, "Bi 6s": 2, "the rest": 3}, "states_at_the_fermi_level_per_eV_per_atom_of_its_element": {"La 5d": 0.31, "La 4f": 0.1, "In 5s": 0.14, "In 5p": 0.25, "Bi 6s": 0.023, "Bi 6p": 0.36}}, "structure": {"cell": {"a": 4.678, "b": 27.748, "c": 4.55}, "sites": [["La", "4c", 0, 0.1559, 0.25], ["In", "4c", 0, 0.5442, 0.25], ["In", "4c", 0, 0.957, 0.25], ["Bi", "4c", 0, 0.3679, 0.25], ["Bi", "4c", 0, 0.7498, 0.25]], "relaxed_in": "r²SCAN+rVV10", "starting_structure": "a calculated one from the Alexandria database"}, "ground_state": {"method": "r²SCAN+rVV10", "program": "our DFT code", "energy_above_hull_meV_per_atom": 23, "magnetic_order": "none"}, "notes_on_the_results": {"notes": ["Part of La 5d lies far down, among the s bands, which pull its lower mark down to −8.5 eV, and can pull its centre too, which comes out at −2.39 eV, so neither is given as a value.", "Part of In 5p lies far down, among the s bands, which pull its lower mark down to −8.5 eV, and can pull its centre too, which comes out at −3.50 eV, so neither is given as a value.", "Within 1.5 eV of the Fermi level the density of states, per eV and atom and averaged over about 0.1 eV, is highest (0.76) at +1.35 eV. Within 1.5 eV of the Fermi level it is lowest (0.32) at +0.25 eV."]}, "run_times": {"this_property": ["Our DFT code, r²SCAN+rVV10 single point with density of states (10 atoms, 8×8×8 k-mesh, 2,940-point k-mesh for the density of states): 68 s on 16 vCPUs (AMD EPYC)."]}}